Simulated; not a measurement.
{"material": "amorphous SiO₂/largely crystalline HfO₂ with an oxide layer of 50% Ce and 50% Y", "family": "dipole layers between amorphous silica and largely crystalline hafnia", "design": {"dopant": "Y", "codopant": "Ce", "share": 50}, "added_cations_1e14_per_cm2": {"Ce": 3.63, "Y": 3.63}, "method": "Learned potentials made this structure. NEP89 quenched the two films, and PET-MAD relaxed them, and then, with every mass set to 25 u, melted the middle of the stack at 5000 K, held it at 3200 K for 4.5 ps, cooled it to 1400 K in 9 ps and then to 100 K, and relaxed it. r²SCAN at 500 eV (PAW, Γ point, dipole correction) then relaxed it for up to 12 steps, towards 0.12 eV/Å. Atoms tagged 0 stayed where the potentials put them, and those tagged 2 moved as one body. The undoped stacks' and crystalline oxides' values were calculated beforehand in the DFT code, with the same PAW files. A threshold shift is the vacuum step of a blank, which is the same stack with a layer of HfO₂, less this stack's.", "check_against_measurements": "This method missed its check: for six elements, differences between mean shifts were 0.32 V off, where 0.25 was allowed and predicting no change gives 0.44. That supports a large change's direction, and not its size. The other quantities are unchecked. No measured shift was compared for Ce. Measured with Y alone, in other stacks: −0.14 V for 0.1 nm of its oxide, and −0.22 V for 0.7 nm (Zheng et al., IEEE Transactions on Electron Devices, 2022).", "limits": "There is no silicon channel, gate metal or fixed charge, and the layer was put at the interface by hand. The potentials have no explicit long-range electrostatics. PET-MAD's energies favour large dipoles more than r²SCAN's do, so it probably exaggerates differences between layers. The slab's free faces can set its gap. The melt's height is fixed by an assumed volume for each oxide, which the added thickness mostly repeats.", "note": "This is one small glass. Its step scatters from glass to glass by 0.6 to 1.2 V, depending on the layer, so only the mean of many is a prediction. A state's shares are as the DFT code divides it among the atoms, and another division would give other shares.", "zero_of_the_shifts": "The blank only adds HfO₂ to HfO₂, which should shift nothing, yet its vacuum step lies 0.26 ± 0.05 V from that of the stack with no layer, for an unknown cause. So the zero of these shifts is unsure by about that much, and those from the blank were mostly more negative than the measured ones.", "threshold_shift_of_all_cells_V": {"mean": -0.413, "standard_error": 0.062, "cells": 125, "mean_from_the_stack_with_no_layer": -0.145}, "r2SCAN": {"vacuum_step_hafnia_less_silica_eV": -1.047, "slab_gap_eV": 1.136, "highest_filled_state_shares": {"Si": 0.0, "O": 0.94, "Hf": 0.04, "Ce": 0.01, "Y": 0.01}, "lowest_empty_state_shares": {"Si": 0.0, "O": 0.03, "Hf": 0.0, "Ce": 0.97, "Y": 0.0}, "threshold_shift_V": 0.085, "largest_force_left_eV_per_angstrom": 0.098, "dopants": {"Ce": {"effective_coordination_number": 4.01, "oxygen_bond_angstrom": 2.122, "share_of_its_oxygens_on_Si": 0.31, "share_of_its_oxygens_on_Hf": 0.75}, "Y": {"effective_coordination_number": 5.8, "oxygen_bond_angstrom": 2.275, "share_of_its_oxygens_on_Si": 0.32, "share_of_its_oxygens_on_Hf": 0.73}}, "Si_O_Si_bridges": 41, "oxygens_on_one_Si": 14, "O_O_bonds": 0}, "structure_from_the_learned_potentials": {"cell_angstrom": [10.5, 10.5, 29.0], "elements": "Si O Si O O Si Si O Si O O O O Si O Si O O O O Si O Si O O Si Si Si O O O O Si O O Si O O O Si O O O Si O Si O O O O O O O Si Si O O O O O O O Si Si Si O Si O O Si O O Hf Hf Hf Hf Hf O O O Hf Hf O Hf Hf O O O O O O Hf O O O O O O Hf Hf O Hf O O O O O O Hf O O O Hf O Hf O Hf Hf O O O O O Hf O Hf O O O O O Hf Hf O Hf Hf O O O O O O O O O O Ce O Y O O O O Y O O Ce Y O Ce Ce O O O Y O", "tags": "1111001010010000000001011110000101010010101000101011001100011111111100112221222221112211211212121111121211121212221211212212121212211221211121221111111111111111111111", "positions_angstrom": [[6.965, 4.751, 8.933], [2.309, 6.336, 12.942], [1.709, 3.415, 15.152], [9.14, 9.845, 12.276], [0.617, 8.298, 5.61], [5.634, 7.336, 8.29], [3.382, 5.217, 13.529], [6.863, 6.361, 8.74], [10.439, 8.88, 12.726], [8.092, 10.269, 7.686], [0.619, 5.64, 5.745], [5.054, 8.058, 9.554], [3.835, 1.949, 5.119], [0.667, 4.243, 6.575], [4.625, 6.351, 7.464], [8.202, 0.136, 6.091], [4.425, 3.103, 7.361], [7.179, 9.641, 5.279], [0.771, 4.534, 8.174], [8.822, 2.155, 8.32], [4.677, 1.736, 8.199], [5.692, 4.168, 9.698], [8.435, 2.931, 6.953], [10.37, 10.157, 10.088], [8.011, 7.325, 11.198], [1.898, 6.954, 11.518], [3.469, 0.5, 10.644], [1.352, 7.004, 6.205], [7.817, 1.752, 5.968], [5.42, 7.312, 5.118], [9.778, 3.491, 6.253], [1.214, 1.766, 9.435], [3.579, 0.453, 5.762], [7.648, 6.194, 13.673], [2.006, 3.444, 6.143], [4.566, 8.396, 11.032], [9.753, 10.49, 5.611], [1.272, 7.04, 7.839], [5.423, 7.677, 12.149], [5.799, 8.831, 5.684], [4.638, 10.021, 11.209], [2.869, 7.014, 5.657], [3.542, 4.165, 12.285], [7.788, 0.97, 8.734], [6.238, 1.427, 8.523], [0.658, 9.84, 6.107], [8.086, 4.742, 10.175], [2.009, 0.063, 5.552], [9.83, 6.458, 9.42], [0.725, 9.852, 7.716], [7.964, 0.617, 10.301], [10.023, 1.829, 11.627], [3.978, 0.544, 7.34], [3.627, 3.347, 5.965], [9.271, 6.153, 13.473], [2.5, 10.089, 9.698], [5.976, 8.555, 7.277], [4.214, 4.76, 5.366], [7.401, 4.099, 7.476], [9.55, 7.843, 13.674], [6.761, 3.25, 12.708], [4.023, 1.72, 9.713], [8.871, 6.107, 10.67], [0.778, 5.977, 8.939], [9.382, 0.468, 11.07], [0.588, 7.909, 11.623], [1.083, 0.152, 9.128], [0.833, 7.442, 16.15], [4.566, 9.791, 5.201], [4.319, 6.324, 5.861], [6.488, 9.331, 18.193], [1.646, 5.819, 10.332], [6.772, 4.268, 22.35], [9.36, 2.515, 23.449], [4.109, 9.517, 23.442], [7.821, 7.776, 18.489], [9.362, 9.514, 23.446], [8.213, 0.768, 23.874], [5.363, 6.016, 21.866], [2.642, 6.017, 22.061], [1.526, 4.268, 22.353], [5.076, 6.006, 19.64], [4.013, 7.798, 19.818], [10.463, 2.305, 19.79], [9.359, 6.014, 23.448], [5.404, 4.27, 23.825], [4.037, 9.47, 17.595], [0.927, 4.244, 20.178], [0.153, 7.77, 23.815], [6.55, 7.707, 20.2], [6.374, 2.525, 18.216], [1.526, 7.768, 22.345], [9.26, 7.825, 19.885], [8.212, 4.268, 23.877], [3.051, 7.917, 11.047], [0.152, 4.263, 23.823], [8.693, 7.349, 16.631], [3.992, 0.654, 19.762], [2.358, 0.706, 14.274], [10.034, 5.662, 16.567], [10.092, 5.428, 14.583], [6.775, 7.763, 22.347], [9.02, 9.624, 18.016], [2.639, 2.52, 22.065], [6.519, 0.734, 20.123], [1.299, 0.124, 15.888], [4.098, 10.486, 14.871], [0.114, 2.51, 21.867], [5.005, 2.484, 19.71], [7.894, 6.014, 22.055], [6.328, 8.347, 15.138], [5.36, 2.526, 21.866], [6.776, 0.768, 22.347], [2.639, 9.518, 22.054], [10.413, 9.559, 19.742], [5.402, 0.769, 23.814], [7.692, 0.864, 18.418], [5.109, 9.467, 19.718], [8.213, 7.76, 23.874], [6.581, 4.383, 20.118], [7.888, 2.519, 22.06], [2.962, 7.771, 23.872], [8.033, 4.72, 16.366], [4.11, 2.519, 23.451], [1.286, 7.76, 20.194], [1.523, 0.767, 22.347], [6.471, 6.165, 18.012], [2.962, 0.766, 23.873], [4.888, 5.62, 14.009], [0.111, 9.519, 21.861], [5.403, 7.768, 23.818], [5.545, 9.86, 16.163], [7.554, 4.195, 18.254], [2.962, 4.271, 23.882], [4.111, 6.018, 23.451], [0.028, 6.156, 19.85], [5.362, 9.513, 21.858], [7.024, 0.593, 16.46], [9.054, 5.545, 18.641], [3.983, 4.26, 19.986], [0.118, 6.013, 21.868], [1.149, 2.333, 18.238], [0.153, 0.763, 23.821], [7.885, 9.515, 22.065], [1.23, 0.701, 20.231], [2.658, 2.198, 15.682], [2.558, 0.811, 17.842], [3.826, 5.934, 17.974], [6.482, 6.143, 15.591], [0.968, 9.757, 13.549], [9.2, 0.681, 19.943], [1.029, 5.996, 18.129], [9.71, 5.569, 12.008], [2.552, 7.691, 18.139], [1.269, 2.659, 13.734], [2.658, 4.691, 14.861], [1.367, 2.857, 11.392], [7.238, 8.332, 12.947], [8.887, 2.685, 18.521], [10.29, 9.112, 16.159], [5.912, 4.628, 11.918], [2.692, 1.109, 11.967], [3.792, 2.521, 18.061], [0.765, 3.991, 16.333], [2.446, 4.232, 18.31], [1.126, 9.444, 18.134]]}, "structure_after_r2SCAN": {"cell_angstrom": [10.5, 10.5, 29.0], "elements": "Si O Si O O Si Si O Si O O O O Si O Si O O O O Si O Si O O Si Si Si O O O O Si O O Si O O O Si O O O Si O Si O O O O O O O Si Si O O O O O O O Si Si Si O Si O O Si O O Hf Hf Hf Hf Hf O O O Hf Hf O Hf Hf O O O O O O Hf O O O O O O Hf Hf O Hf O O O O O O Hf O O O Hf O Hf O Hf Hf O O O O O Hf O Hf O O O O O Hf Hf O Hf Hf O O O O O O O O O O Ce O Y O O O O Y O O Ce Y O Ce Ce O O O Y O", "tags": "1111001010010000000001011110000101010010101000101011001100011111111100112221222221112211211212121111121211121212221211212212121212211221211121221111111111111111111111", "positions_angstrom": [[6.889, 4.743, 8.89], [2.314, 6.072, 12.884], [1.59, 2.913, 15.046], [9.016, 9.504, 12.243], [0.617, 8.298, 5.61], [5.634, 7.336, 8.29], [3.223, 4.814, 13.435], [6.863, 6.361, 8.74], [10.278, 8.516, 12.697], [8.092, 10.269, 7.686], [0.619, 5.64, 5.745], [4.878, 7.927, 9.532], [3.835, 1.949, 5.119], [0.667, 4.243, 6.575], [4.625, 6.351, 7.464], [8.202, 0.136, 6.091], [4.425, 3.103, 7.361], [7.179, 9.641, 5.279], [0.771, 4.534, 8.174], [8.822, 2.155, 8.32], [4.677, 1.736, 8.199], [5.571, 4.164, 9.577], [8.435, 2.931, 6.953], [10.399, 9.919, 10.138], [8.021, 7.112, 11.226], [1.898, 6.822, 11.523], [3.485, 0.382, 10.608], [1.352, 7.004, 6.205], [7.817, 1.752, 5.968], [5.42, 7.312, 5.118], [9.778, 3.491, 6.253], [1.129, 1.612, 9.511], [3.579, 0.453, 5.762], [7.551, 5.706, 13.529], [2.006, 3.444, 6.143], [4.491, 8.298, 11.033], [9.753, 10.49, 5.611], [1.272, 7.04, 7.839], [5.323, 7.471, 12.089], [5.799, 8.831, 5.684], [4.68, 9.918, 11.148], [2.869, 7.014, 5.657], [3.239, 3.768, 12.174], [7.788, 0.97, 8.734], [6.238, 1.427, 8.523], [0.658, 9.84, 6.107], [7.98, 4.596, 10.131], [2.009, 0.063, 5.552], [9.815, 6.306, 9.417], [0.725, 9.852, 7.716], [7.965, 0.456, 10.251], [9.91, 1.524, 11.694], [3.978, 0.544, 7.34], [3.627, 3.347, 5.965], [9.179, 5.73, 13.393], [2.537, 9.991, 9.62], [5.976, 8.555, 7.277], [4.214, 4.76, 5.366], [7.401, 4.099, 7.476], [9.447, 7.427, 13.666], [6.407, 2.551, 12.498], [4.018, 1.655, 9.722], [8.845, 5.902, 10.637], [0.8, 5.96, 8.93], [9.319, 0.17, 11.082], [0.469, 7.578, 11.608], [1.07, 0.009, 9.167], [0.63, 6.77, 16.095], [4.566, 9.791, 5.201], [4.319, 6.324, 5.861], [6.28, 8.55, 18.092], [1.758, 5.806, 10.245], [6.528, 3.44, 22.241], [9.116, 1.687, 23.339], [3.865, 8.689, 23.332], [7.595, 6.973, 18.384], [9.118, 8.686, 23.337], [7.969, -0.06, 23.765], [5.119, 5.188, 21.756], [2.398, 5.189, 21.952], [1.282, 3.44, 22.243], [4.843, 5.195, 19.527], [3.784, 6.988, 19.715], [10.243, 1.514, 19.675], [9.115, 5.186, 23.339], [5.159, 3.442, 23.716], [3.823, 8.687, 17.521], [0.688, 3.437, 20.062], [-0.091, 6.942, 23.705], [6.321, 6.884, 20.076], [6.162, 1.719, 18.088], [1.282, 6.94, 22.236], [9.026, 7.026, 19.778], [7.968, 3.44, 23.767], [2.936, 7.986, 11.246], [-0.092, 3.435, 23.713], [8.435, 6.589, 16.492], [3.789, -0.152, 19.704], [2.274, 0.194, 14.27], [9.816, 4.96, 16.472], [9.944, 4.908, 14.476], [6.531, 6.935, 22.237], [8.823, 8.825, 17.919], [2.395, 1.692, 21.955], [6.304, -0.073, 20.022], [1.235, -0.485, 15.872], [3.97, 9.893, 14.835], [-0.13, 1.682, 21.757], [4.808, 1.705, 19.612], [7.649, 5.186, 21.945], [6.134, 7.677, 15.07], [5.116, 1.698, 21.756], [6.532, -0.06, 22.237], [2.395, 8.69, 21.944], [10.182, 8.749, 19.649], [5.158, -0.059, 23.704], [7.491, 0.083, 18.341], [4.887, 8.652, 19.619], [7.969, 6.932, 23.765], [6.345, 3.557, 19.978], [7.644, 1.691, 21.951], [2.718, 6.943, 23.762], [7.881, 3.947, 16.219], [3.866, 1.691, 23.342], [1.048, 6.952, 20.084], [1.279, -0.061, 22.238], [6.243, 5.365, 17.862], [2.718, -0.062, 23.763], [4.764, 5.076, 13.868], [-0.133, 8.691, 21.752], [5.159, 6.94, 23.708], [5.362, 9.144, 16.115], [7.324, 3.404, 18.093], [2.718, 3.443, 23.772], [3.867, 5.19, 23.341], [-0.211, 5.354, 19.748], [5.118, 8.685, 21.749], [6.9, -0.192, 16.361], [8.796, 4.777, 18.538], [3.751, 3.468, 19.9], [-0.126, 5.185, 21.758], [0.906, 1.553, 18.11], [-0.091, -0.065, 23.711], [7.641, 8.687, 21.955], [1.014, -0.106, 20.102], [2.601, 1.741, 15.543], [2.348, 0.001, 17.876], [3.59, 5.128, 17.882], [6.42, 5.481, 15.469], [0.83, 9.364, 13.506], [8.983, -0.118, 19.839], [0.788, 5.232, 18.032], [9.684, 5.237, 11.918], [2.334, 6.89, 18.028], [1.075, 2.177, 13.675], [2.428, 4.262, 14.717], [1.242, 2.585, 11.478], [7.115, 7.926, 12.98], [8.662, 1.917, 18.437], [10.154, 8.481, 16.103], [5.756, 4.072, 11.802], [2.64, 0.859, 11.936], [3.578, 1.725, 18.007], [0.602, 3.351, 16.232], [2.213, 3.428, 18.214], [0.907, 8.662, 18.036]]}, "run_times": ["melt and quench of 2 cells with the learned potential PET-MAD, 64 runs (166 atoms): 2,122 to 6,489 s each on 4 vCPUs (AMD EPYC, Intel Xeon).", "r²SCAN relaxation, 128 runs (166 atoms): 437 to 18,633 s each on 16 vCPUs (AMD EPYC, Intel Xeon).", "HSE06 single point, 4 runs (166 atoms): 492 to 839 s each on 16 vCPUs (AMD EPYC)."]}